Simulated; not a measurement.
{"formula": "PdCuAg", "space_group": "Cmcm", "property": "orbital make-up of the electronic states", "method": {"name": "r²SCAN, with Löwdin's projections of the states", "program": "our DFT code", "known_error": "In our tests on 61 crystals, our DFT code and VASP agreed within 0.05 eV on a centre and 1 point on a share nine times in ten, but another choice of orbitals often changes a share by 10 to 60% of itself, and typically moves a centre by 0.1 eV, or by 0.3 for an early metal's d and 0.7 for a metal's p."}, "notes": ["Our DFT code projects the states on free atoms' orbitals, made orthogonal by Löwdin's method, and our own script averages over energy, so counts and shares are approximate.", "A shell's centre is the mean energy of the middle 80% of its filled states, over all its element's atoms, and its marks are the means around their 10% and 90% points. Its count includes its share of the bonds, so a formally empty shell has one too.", "Energies are from the Fermi level, and states are counted down to −12 eV. A shell may have gaps between its marks, so its centre is a mean and needn't be a level. Weight in a distant band can pull a mark far out, and the centre too.", "Densities of states are of both spins, and are converged to about 5%, except beside narrow peaks and in dips. Those at the Fermi level are averaged over about 0.1 eV, so beside a steep edge they take in its tail."], "caution": "Some of these results are doubtful; see the notes after them.", "structure": {"cell": {"a": 2.753, "b": 15.605, "c": 4.08}, "sites": [["Pd", "4c", 0, 0.1065, 0.25], ["Cu", "4c", 0, 0.4592, 0.25], ["Ag", "4c", 0, 0.2944, 0.25]], "relaxed_in": "r²SCAN", "starting_structure": "a calculated one from the Alexandria database"}, "values": {"filled_shells": {"Pd 4d": {"electrons_per_atom": 9.5, "centre_eV": -2.41, "lower_mark_eV": -4.6, "upper_mark_eV": -0.9}, "Cu 3d": {"electrons_per_atom": 9.8, "centre_eV": -2.36, "lower_mark_eV": -4.0, "upper_mark_eV": -1.0}, "Ag 4d": {"electrons_per_atom": 9.9, "centre_eV": -4.67, "lower_mark_eV": -6.0, "upper_mark_eV": -2.8}}, "states_at_the_fermi_level_per_eV_per_atom": 0.28, "mean_states_per_eV_per_atom_in_ranges_from_the_fermi_level": {"−1.5 to 0 eV": 1.29, "−0.3 to 0 eV": 0.29, "0 to 0.3 eV": 0.29, "0 to 1.5 eV": 0.27}, "shares_at_the_fermi_level_percent": {"Pd 4d": 29, "Cu 3d": 15, "Ag 4d": 5, "the rest": 52}, "states_at_the_fermi_level_per_eV_per_atom_of_its_element": {"Pd 4d": 0.24, "Cu 3d": 0.12, "Ag 4d": 0.043}}, "ground_state": {"method": "r²SCAN", "program": "our DFT code", "energy_above_hull_meV_per_atom": 49, "magnetic_order": "none"}, "notes_on_the_results": {"notes": ["Within 1.5 eV of the Fermi level the density of states, per eV and atom and averaged over about 0.1 eV, is highest (2.60) at −0.95 eV. Within 1.5 eV of the Fermi level it is lowest (0.23) at +1.40 eV.", "The rest of the states lies in shells that aren't named, such as most elements' outer s, or in no orbital, as between the atoms. At the Fermi level it is so large that the named shells are a poor description. Most metals' empty p shells aren't projected on, so their neighbours' counts and shares take in part of that weight."]}, "run_times": {"this_property": ["Our DFT code, r²SCAN single point with density of states (6 atoms, 1,521 k-points, 9,216-point k-mesh for the density of states): 20 s on 16 vCPUs (AMD EPYC)."]}}